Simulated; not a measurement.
{"series": "CCHC(C)O* + O* → CCC(C)O* + OH*, on the clean faces of conductors", "what_changes": "the face", "about": "These values are gathered from the members' own records, and the series may have further members that aren't given here. A pair of members is compared in the methods that have both. The methods disagree on it if two put it in opposite orders, each by more than any stated margin, and it's otherwise too close to tell if one is within that margin. Signs are counted likewise. A percentage is null where the mean size is within the margin. Agreement between methods doesn't show that they're right.", "quantities": [{"quantity": "the reaction's energy, in eV", "methods_and_checks": ["Plane-wave PAW DFT. rev-vdW-DF2 made the structures and vibrations, from starts that learned potentials proposed, and r²SCAN+rVV10, optB88-vdW and RPBE are single points on those structures. optB88-vdW is close kin to rev-vdW-DF2, so their agreement shows little, and RPBE has no dispersion, so it binds large fragments too weakly. A star marks what is adsorbed. Each fragment is alone in its cell on a clean face, where a film that grows is crowded and rough. Energies are electronic, with no zero-point energy unless they say so. Against 9 binding energies of H, O and small molecules on Ru, Rh and Ir, derived from measurements, the mean absolute error was 0.33 eV (29% of the mean size) in rev-vdW-DF2, 0.49 (43%) in r²SCAN+rVV10, 0.33 (29%) in optB88-vdW and 0.29 (25%) in RPBE. In rev-vdW-DF2, all of them were too strong. RPBE's error is mostly that of NH₃ and two alkanes, which it binds too weakly or not at all. In rev-vdW-DF2, 7 differences between them of over 0.2 eV (0.61 on average) were 25% off, and 100% had the right sign. So rev-vdW-DF2 missed our pass mark (0.2 eV and 25%, with differences under 50% off and 85% right in sign). Trends between faces are barely tested. No measured case had a halogen, a precursor or a large ligand, or was on Mo or a compound."], "members": [{"member": "Mo(110)", "rev-vdW-DF2": 1.17, "r²SCAN+rVV10": 1.13, "optB88-vdW": 1.25, "RPBE": 1.37}, {"member": "Mo(321)", "rev-vdW-DF2": 0.83, "r²SCAN+rVV10": 0.79, "optB88-vdW": 0.84, "RPBE": 0.7}], "agreement": {"margin": 0.05, "all methods but RPBE": {"on_each_member's_sign": {"agree": 2, "disagree": 0}, "on_each_pair's_order": {"agree": 1, "disagree": 0}}, "all methods": {"on_each_member's_sign": {"agree": 2, "disagree": 0}, "on_each_pair's_order": {"agree": 1, "disagree": 0}}, "r²SCAN+rVV10 against rev-vdW-DF2": {"on_each_member's_sign": {"agree": 2, "disagree": 0}, "on_each_pair's_order": {"agree": 1, "disagree": 0}, "mean_difference": -0.04, "mean_absolute_difference_as_percent_of_the_mean_size": 4.0, "mean_absolute_difference_in_changes_between_members_as_percent_of_their_mean_size": 0.0}, "optB88-vdW against rev-vdW-DF2": {"on_each_member's_sign": {"agree": 2, "disagree": 0}, "on_each_pair's_order": {"agree": 1, "disagree": 0}, "mean_difference": 0.045, "mean_absolute_difference_as_percent_of_the_mean_size": 4.5, "mean_absolute_difference_in_changes_between_members_as_percent_of_their_mean_size": 20.6}, "RPBE against rev-vdW-DF2": {"on_each_member's_sign": {"agree": 2, "disagree": 0}, "on_each_pair's_order": {"agree": 1, "disagree": 0}, "mean_difference": 0.035, "mean_absolute_difference_as_percent_of_the_mean_size": 16.5, "mean_absolute_difference_in_changes_between_members_as_percent_of_their_mean_size": 97.1}}}, {"quantity": "the barrier, as the rise from the reactants to the highest of them, the top and the products, in eV", "methods_and_checks": ["Plane-wave PAW DFT. rev-vdW-DF2 made the structures and vibrations, from starts that learned potentials proposed, and r²SCAN+rVV10, optB88-vdW and RPBE are single points on those structures. optB88-vdW is close kin to rev-vdW-DF2, so their agreement shows little, and RPBE has no dispersion, so it binds large fragments too weakly. A star marks what is adsorbed. Each fragment is alone in its cell on a clean face, where a film that grows is crowded and rough. Energies are electronic, with no zero-point energy unless they say so. Against 15 barriers of small molecules on Ru, Rh, Ir and NiAl, derived from measurements (three are those of functionals that match molecular beams, one of them RPBE), the mean absolute error was 0.41 eV (46% of the mean size) in rev-vdW-DF2, 0.50 (55%) in r²SCAN+rVV10, 0.35 (39%) in optB88-vdW and 0.16 (18%) in RPBE. On average rev-vdW-DF2 put the 7 from the gas 0.56 eV (77%) too low, the 5 splittings on the surface 0.29 eV (31%) too low and the 3 recombinations 0.28 eV (22%) too high. In rev-vdW-DF2, 29 differences between them of over 0.2 eV (0.87 on average) were 58% off, and 86% had the right sign. So rev-vdW-DF2 missed our pass mark (0.2 eV and 25%, with differences under 50% off and 85% right in sign). RPBE met it. Trends between faces are barely tested. No measured case had a halogen, a precursor or a large ligand, or was on Mo or a silicide."], "members": [{"member": "Mo(110)", "rev-vdW-DF2": 2.09, "r²SCAN+rVV10": 2.1, "optB88-vdW": 2.19, "RPBE": 2.29}, {"member": "Mo(321)", "rev-vdW-DF2": 1.88, "r²SCAN+rVV10": 1.96, "optB88-vdW": 1.9, "RPBE": 1.87}], "agreement": {"margin": 0.05, "all methods but RPBE": {"on_each_member's_sign": {"agree": 2, "disagree": 0}, "on_each_pair's_order": {"agree": 1, "disagree": 0}}, "all methods": {"on_each_member's_sign": {"agree": 2, "disagree": 0}, "on_each_pair's_order": {"agree": 1, "disagree": 0}}, "r²SCAN+rVV10 against rev-vdW-DF2": {"on_each_member's_sign": {"agree": 2, "disagree": 0}, "on_each_pair's_order": {"agree": 1, "disagree": 0}, "mean_difference": 0.045, "mean_absolute_difference_as_percent_of_the_mean_size": 2.3, "mean_absolute_difference_in_changes_between_members_as_percent_of_their_mean_size": 33.3}, "optB88-vdW against rev-vdW-DF2": {"on_each_member's_sign": {"agree": 2, "disagree": 0}, "on_each_pair's_order": {"agree": 1, "disagree": 0}, "mean_difference": 0.06, "mean_absolute_difference_as_percent_of_the_mean_size": 3.0, "mean_absolute_difference_in_changes_between_members_as_percent_of_their_mean_size": 38.1}, "RPBE against rev-vdW-DF2": {"on_each_member's_sign": {"agree": 2, "disagree": 0}, "on_each_pair's_order": {"agree": 1, "disagree": 0}, "mean_difference": 0.095, "mean_absolute_difference_as_percent_of_the_mean_size": 5.3, "mean_absolute_difference_in_changes_between_members_as_percent_of_their_mean_size": 100.0}}}]}